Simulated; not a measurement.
{"formula": "Hg3ZrS2F6", "space_group": "P-3m1", "property": "spin–orbit splittings at the band edges", "method": {"name": "r²SCAN with spin–orbit coupling", "program": "dft", "known_error": "In our tests on 11 semiconductors with no atom heavier than tellurium, r²SCAN's split-off energies were typically 5% under the measured ones (in Carrier and Wei, arXiv:cond-mat/0403409), while its gaps are usually too narrow, and its spin splittings have had only one test against measurement (Sakano et al., arXiv:1205.3005)."}, "notes": ["The bands, and so the gap, were made self-consistent with spin–orbit coupling, with no atom moved.", "The crystal has an inversion, which with time reversal keeps every level twofold, so no band's spins are split.", "Coordinates of k are in the reciprocal axes of the conventional cell.", "The remaining notes are on the crystal's structure and ground state.", "The gap of a halide in r²SCAN is typically 25 to 35% too narrow, by our tests."], "values": {"r²SCAN_gap_without_the_coupling_eV": 4.02, "r²SCAN_gap_with_the_coupling_eV": 4.01, "valence_top_at": "near k = (0.42, 0.01, 0.02)", "conduction_bottom_at": "Γ", "valence_spin_splitting_meV": 0, "valence_spin_splitting_coefficient_α_eV_Å": 0, "conduction_spin_splitting_meV": 0, "conduction_spin_splitting_coefficient_α_eV_Å": 0}, "structure": {"cell": {"a": 7.203, "c": 5.077}, "sites": [["Hg", "3e", 0.5, 0, 0], ["Zr", "1b", 0, 0, 0.5], ["S", "2d", "1/3", "2/3", 0.2312], ["F", "6i", 0.1335, 0.8665, 0.7249]], "relaxed_in": "r²SCAN", "starting_structure": "a guess, made by putting other elements into another crystal's structure, and relaxing or resizing it with learned potentials"}, "ground_state": {"method": "r²SCAN", "program": "dft", "energy_above_hull_meV_per_atom": 0, "magnetic_order": "none"}, "notes_on_the_results": {"notes": ["Without the coupling, neither edge is a threefold level that lies clear of the other bands, so no split-off energy is given."]}, "run_times": {"this_property": ["r²SCAN+SOC single point with band energies (12 atoms, 60 k-points, with a search for the band edges over many further k-points): 9 s on 16 vCPUs (AMD EPYC)."]}}